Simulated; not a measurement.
{"formula": "In2MoTeO8", "space_group": "Cmmm", "property": "electric field gradients and quadrupole couplings", "method": {"name": "r²SCAN", "program": "dft", "known_error": "In our tests on 74 crystals, 83 quadrupole couplings of various elements lay typically 10% from the measured ones, and within 25% four times in five, though small ones can be far off."}, "notes": ["The gradients are for atoms at rest. Vzz is the tensor's principal value of largest size. A coupling is the size of eQVzz/h, for the isotope's tabulated quadrupole moment Q (Stone, IAEA, INDC(NDS)-0833, 2021). A site's number counts its element's sites in the structure's order.", "Spin–orbit coupling is left out, which can move the gradients at and beside In and Te. In our tests it moved some heavy elements' by next to nothing, and Bi's in Bi₂Se₃ by over half."], "caution": "Some of these results are doubtful; see the notes after them.", "structure": {"cell": {"a": 6.697, "b": 6.885, "c": 6.438}, "sites": [["In", "4k", 0, 0, 0.247], ["Mo", "2b", 0.5, 0, 0], ["Te", "2c", 0.5, 0, 0.5], ["O", "4g", 0.2154, 0, 0], ["O", "4h", 0.203, 0, 0.5], ["O", "8n", 0, 0.3183, 0.243]], "relaxed_in": "r²SCAN", "starting_structure": "a calculated one from the Alexandria database"}, "values": {"sites": {"In": {"Vzz_1e21_V_per_m2": -4.93, "asymmetry": 0.97, "isotope": "115In", "quadrupole_coupling_size_MHz": 92.0, "highest_NQR_line_MHz": 14.1}, "Mo": {"Vzz_1e21_V_per_m2": -5.55, "asymmetry": 0.13, "isotope": "95Mo", "quadrupole_coupling_size_MHz": 2.95, "highest_NQR_line_MHz": 0.883}, "Te": {"Vzz_1e21_V_per_m2": 10.5, "asymmetry": 0.04}, "O1": {"Vzz_1e21_V_per_m2": -4.0, "asymmetry": 0.15, "isotope": "17O", "quadrupole_coupling_size_MHz": 2.48, "highest_NQR_line_MHz": 0.74}, "O2": {"Vzz_1e21_V_per_m2": 8.99, "asymmetry": 0.96, "isotope": "17O", "quadrupole_coupling_size_MHz": 5.56, "highest_NQR_line_MHz": 1.48}, "O3": {"Vzz_1e21_V_per_m2": 9.63, "asymmetry": 0.86, "isotope": "17O", "quadrupole_coupling_size_MHz": 5.96, "highest_NQR_line_MHz": 1.61}}}, "ground_state": {"method": "r²SCAN", "program": "dft", "energy_above_hull_meV_per_atom": 91, "magnetic_order": "none"}, "notes_on_the_results": {"notes": ["By Löwdin's projections, In's p orbital along the axis of Vzz holds 0.39 electrons, and the two across it 0.39 each on average. These counts move charge from anions to cations, so they compare only between sites with like neighbours, and to about 0.03 electron. In our tests an imbalance of under 0.2 electron followed the gradient poorly.", "At Mo, Te, O1, O2 and O3, a coarser mesh of k-points may change the gradient by up to a quarter, or by 0.04 × 10²¹ V/m² where it is small.", "Where the asymmetry is near 1, Vzz's sign and axis say little.", "The remaining notes are on the crystal's structure and ground state.", "The ground state's bands, in r²SCAN, touch or overlap only slightly, and that functional can close a real gap."]}, "run_times": {"this_property": ["r²SCAN single point with electric field gradients (12 atoms, 1,280 k-points): 15 s on 16 vCPUs (AMD EPYC).", "r²SCAN single point with electric field gradients (12 atoms, 600 k-points): 34 s on 4 vCPUs (AMD EPYC).", "r²SCAN single point (12 atoms, 600 k-points): 46 s on 4 vCPUs (AMD EPYC).", "Together these used 9.3 vCPU-minutes."]}}